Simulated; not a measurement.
{"property": "capture of carriers at a defect's level", "host": "monoclinic HfO₂", "formula": "HfO2", "space_group": "P2_1/c", "defect": "C on a site of O next to In on a site of Hf", "symbol": "C_O–In_Hf", "level": "(-1/-2)", "lies_on": "site 1 of O's 2 kinds (4 Hf at a mean 2.20 Å in the crystal)", "method": "Every value is calculated by DFT, and not measured, in our plane-wave PAW DFT code. Each is under its method's name: the screened hybrid HSE06; DD-r²SCAN, which is r²SCAN with a share of 1/ε∞ = 0.22 of unscreened exact exchange; the middle-range hybrid HISS; or plain r²SCAN, whose gap is too narrow. The cell has 144 sites, on r²SCAN's lattice, with one mean-value k-point and smooth cutoffs centred on 510 eV (HSE06 and HISS) and 540 eV (DD-r²SCAN and r²SCAN). Each charge's start came from a search of many sites, shapes and spins in r²SCAN and HSE06, on an earlier build. HSE06 relaxed those starts. To find two states that a downhill path joins, one charge's structure is then given the other charge and relaxed. Each method relaxed both states at those spins, and followed each along the line through the minima, with closed shells kept unpolarised. Lower electronic states were searched for at both minima's structures, and not at the other points. The points take a looser SCF tolerance than the default, which moved a test's energy by under 0.2 meV. Where the carrier leaves its orbital on the defect, the difference of the two curves is extended as a straight line. Levels have Kumagai and Oba's correction (Phys. Rev. B 89, 195205), and count from that method's own band edges. The ions beyond the cell are added, as a second vibration that a point charge displaces, to the relaxation energies, Huang–Rhys factors, light, barriers and cross-sections. Cross-sections follow Alkauskas, Yan and Van de Walle (Phys. Rev. B 90, 075202), on each method's anharmonic curves. All take HSE06's electron–phonon coupling with the bands within 26 meV of the edge, uncorrected for the cell's charge, and a point charge's Sommerfeld factor at HSE06's harmonic mean mass. That analysis is by our own code. There is no spin–orbit coupling, dispersion term, vibrational entropy or narrowing of the gap by vibrations.", "lab_check": {"result": "This kind missed most of the marks that were set before it was compared with measurements. Only its levels passed. The figures are HSE06's, mostly for Si, Ge and GaN, and no gate oxide or silicon nitride was checked.", "levels": "Passed in HSE06 and DD-r²SCAN, and missed in the other two. 55 of 57 were found, and missed by 0.13 eV on average (10% of the gap), and by up to 0.67. DD-r²SCAN's missed by 0.13, HISS's by 0.18 and r²SCAN's by 0.28. Differences within a host missed by 0.14 eV, which is 90% of their mean size, though those over 0.2 eV had the right sign in 93% of pairs. The only three in oxides (Ga₂O₃ and ZnO) were all about 0.4 eV too shallow (34 to 71% of their depth). HSE06's gaps of GaN and AlN are 8% too narrow, and the other hybrids' 5 to 16% too wide. Oxides' gaps may be further off.", "relaxation_energies": "Missed. 20 were too large by 0.17 eV on average (53% of the measured mean), as an offset and not a factor, and the other hybrids' were larger still. In GaN about 0.07 eV of that comes from how the measured ones are defined. Changes within a host were good to 28%, and those over 0.1 eV had the right sign in 96% of pairs. Ten phonon energies were 37% too low, largely as they leave out the ions beyond the cell.", "light": "Missed. All 16 energies were too low, by 0.45 eV on average (17%; DD-r²SCAN's missed by 12% and HISS's by 11%) and by up to 1.3 in ZnO, though changes over 0.2 eV within a host all had the right sign. Ten widths in GaN were within 11% on average, but their order was unreliable.", "cross_sections": "Missed badly. 30 of 44 got a value. The 16 that release under three times their relaxation energy were off by a median factor of 10, and by up to 10⁵. The other 14 were off by a median factor of about 6,000, and by up to 10¹⁰ or more, nearly all too low, as were all 7 at attractive centres.", "barriers": "Missed. The cross-sections' own had a value for only 11, which missed by 0.02 eV on average, or as much as their size. Of the 16 classical barriers on the curves, 8 were under 0.1 eV, and the rest were 0.12 to 2.3 eV. So a high barrier or a small cross-section here doesn't show that the real capture is slow."}, "known_error": "A random sample, of 69 levels of 25 defects, was repeated in HSE06 in a cell about twice as large, at one k-point. In gaps over 2 eV the levels moved by 0.3% of the gap on average, the relaxation energies by 1.5% of their mean and the barriers by 5% of theirs. In narrower gaps those were 1.3%, 7% and 27%, the last mostly in a few cases. Cross-sections typically moved under twofold, but at worst by over 10⁵ (in Ge). By the later, fuller set of those repeats, about one in nine distances between the minima, and one in seven Huang–Rhys factors, moved by 10% or more. Searching 26 crossings in all coordinates changed their barriers by about 20% of their mean, and lowered 5 by over 0.1 eV. In a small cell, VASP's HSE06 repeated 172 sums of the two relaxation energies to 0.3% of their mean in the wider gaps, and to 0.5% in the narrower. In one more it ended in another electronic state, and was 55% higher. A barrier that rests on an extended curve is rough. Searching 61 defects again, with three times the random moves, found a lower state at 7 of their 183 stable charges (4%).", "definitions": "Q is the mass-weighted distance along the straight line from the higher charge's minimum (x = 0) to the lower's (x = 1). A charge's relaxation energy is its energy at the other's structure above its own minimum. Its phonon energy is from the cell's curvature along Q about that minimum, and its Huang–Rhys factor counts the phonons in its relaxation. A barrier on the curves is the least classical energy at which the two states meet, with the carrier at its band's edge. Tunnelling or a crossing off the line can make a real activation energy far lower, and a repulsive centre's field adds to it. Marcus's is (released − λ)²/4λ, for the mean relaxation energy λ, where the two are within twofold. A capture is inverted if it releases more than the final charge's relaxation energy. Light's energies are vertical ones, between the level and that band's edge. They're given where they lie in the gap and both charges keep the carrier on the defect, and don't show that it glows. A width is at half height, for a Gaussian. It takes one vibration along the line for all those in the cell, and so is narrower than they would give wherever soft and stiff ones both take part. A cross-section is for direct capture by many phonons alone, into one final structure, and is the coefficient over √(3kT/m), with the density-of-states mass. It leaves out capture through excited or hydrogen-like states, other vibrations, Auger capture and light, so a real one can be far larger. The carrier is taken to be in its band, though many oxides trap holes by themselves. A host's atom between the sites, with an empty site beside it, has sometimes just swung aside by about 1 Å, with its bonds whole. A small v is a vacancy.", "notes_with_values_in_HSE06_unless_they_name_another_method": ["In this host HSE06 traps a hole with no defect, about 0.11 eV from its band's edge. So a defect binds one only by as much as its level is deeper than that.", "Some of these results are doubtful; see the notes after them."], "band_gap_eV": {"HSE06": 5.72, "DD-r²SCAN": 6.58, "HISS": 6.58, "r²SCAN": 4.59}, "level_above_valence_band_eV": {"HSE06": 2.92, "DD-r²SCAN": 3.43, "HISS": 3.61, "r²SCAN": 2.17}, "distance_between_the_minima_u½Å": {"HSE06": 2.81, "DD-r²SCAN": 2.81, "HISS": 2.83, "r²SCAN": 2.72}, "longest_move_of_an_atom_Å": {"HSE06": 0.17, "DD-r²SCAN": 0.17, "HISS": 0.17, "r²SCAN": 0.16}, "part_of_each_relaxation_energy_from_ions_beyond_the_cell_eV": 0.28, "states": [{"charge": -1, "net_spin_μB": 2, "structure_in_HSE06": "One C lies on a 4-fold site of O, with 1 In at 2.11 Å, 3 Hf at 2.30 to 2.42 Å and 8 O at 2.66 to 2.92 Å. One In lies on a 7-fold site of Hf, with 6 O at 2.09 to 2.58 Å and 1 C at 2.11 Å. Those two atoms are 2.11 Å apart. Only an atom's twelve nearest neighbours are counted, and others may be as near as the last.", "relaxation_energy_eV": {"HSE06": 1.02, "DD-r²SCAN": 1.07, "HISS": 1.11, "r²SCAN": 0.94}, "phonon_energy_meV": {"HSE06": 28, "DD-r²SCAN": 29, "HISS": 29, "r²SCAN": 27}, "Huang_Rhys_factor": {"HSE06": 30.0, "DD-r²SCAN": 31.0, "HISS": 32.0, "r²SCAN": 27.0}}, {"charge": -2, "net_spin_μB": 1, "structure_in_HSE06": "One C lies on a 4-fold site of O, with 1 In at 2.12 Å, 3 Hf at 2.19 to 2.25 Å and 5 O at 2.52 to 2.83 Å. One In lies on a 7-fold site of Hf, with 1 C at 2.12 Å and 6 O at 2.12 to 2.59 Å. Those two atoms are 2.12 Å apart.", "relaxation_energy_eV": {"HSE06": 1.02, "DD-r²SCAN": 1.05, "HISS": 1.11, "r²SCAN": 0.94}, "phonon_energy_meV": {"HSE06": 30, "DD-r²SCAN": 30, "HISS": 31, "r²SCAN": 29}, "Huang_Rhys_factor": {"HSE06": 28.0, "DD-r²SCAN": 29.0, "HISS": 30.0, "r²SCAN": 26.0}}], "electron_capture": {"reaction": "C_O–In_Hf(-1) + e⁻ → C_O–In_Hf(-2)", "centre": "repulsive", "energy_released_eV": {"HSE06": 2.8, "DD-r²SCAN": 3.15, "HISS": 2.96, "r²SCAN": 2.42}, "Marcus's_barrier_eV": {"HSE06": 0.77, "DD-r²SCAN": 1.03, "HISS": 0.77, "r²SCAN": 0.58}, "emitted_light_eV": {"HSE06": 1.78, "DD-r²SCAN": 2.1, "HISS": 1.86, "r²SCAN": 1.48}, "its_width_at_0_K_eV": {"HSE06": 0.47, "DD-r²SCAN": 0.48, "HISS": 0.49, "r²SCAN": 0.46}, "absorbed_light_that_frees_the_carrier_eV": {"HSE06": 3.82, "DD-r²SCAN": 4.21, "HISS": 4.08, "r²SCAN": 3.36}, "direct_multiphonon_cross_section_at_300_K_cm²": {"HSE06": "under 1e-24", "DD-r²SCAN": "under 1e-24", "HISS": "under 1e-24", "r²SCAN": 4.3e-23}, "in_HSE06": {"coupling_eV_per_u½Å": 0.018, "coupling_taken_at": "C_O–In_Hf(-2)", "Sommerfeld_factor_at_300_K": 0.009}}, "hole_capture": {"reaction": "C_O–In_Hf(-2) + h⁺ → C_O–In_Hf(-1)", "centre": "attractive", "energy_released_eV": {"HSE06": 2.92, "DD-r²SCAN": 3.43, "HISS": 3.61, "r²SCAN": 2.17}, "barrier_rests_on_an_extended_curve_in": "HSE06, DD-r²SCAN, HISS and r²SCAN", "Marcus's_barrier_eV": {"HSE06": 0.88, "DD-r²SCAN": 1.33, "HISS": 1.41, "r²SCAN": 0.4}, "emitted_light_eV": {"HSE06": 1.9, "DD-r²SCAN": 2.37, "HISS": 2.5, "r²SCAN": 1.23}, "its_width_at_0_K_eV": {"HSE06": 0.49, "DD-r²SCAN": 0.5, "HISS": 0.51, "r²SCAN": 0.47}, "absorbed_light_that_frees_the_carrier_eV": {"HSE06": 3.94, "DD-r²SCAN": 4.48, "HISS": 4.72, "r²SCAN": 3.11}, "doubts_on_the_cross_section": "The coupling along the line is very weak, as it is where symmetry forbids it, so other vibrations, or a band just past the edge, may carry the capture. An attractive centre often captures much faster through its hydrogen-like states.", "direct_multiphonon_cross_section_at_300_K_cm²": {"HSE06": 4.3e-24, "DD-r²SCAN": "under 1e-24", "HISS": "under 1e-24", "r²SCAN": 1.5e-19}, "in_HSE06": {"coupling_eV_per_u½Å": 0.0022, "coupling_taken_at": "C_O–In_Hf(-1)", "Sommerfeld_factor_at_300_K": 30.0, "coefficient_at_300_K_cm³_per_s": 2.8e-17, "cross_section_cm²": {"150 K": "under 1e-24", "450 K": 5.9e-23}, "its_activation_energy_near_300_K_eV": 0.14}}, "agreement_between_methods": {"the_level_lies": {"in the gap's upper half": "HSE06, DD-r²SCAN and HISS", "in the gap's lower half": "r²SCAN"}, "the_lower_barrier_on_the_curves_is": {"the electron's": "HSE06, DD-r²SCAN and HISS", "the hole's": "r²SCAN"}, "the_electron's_capture_is": {"inverted": "HSE06, DD-r²SCAN, HISS and r²SCAN"}, "the_hole's_capture_is": {"inverted": "HSE06, DD-r²SCAN, HISS and r²SCAN"}, "range_of_λ_among_the_hybrids_as_percent_of_its_mean": 8}, "atoms_in_HSE06": {"orbital_that_takes_the_carrier": "By Löwdin's projections at x = 0.5 and one k-point, which can make like atoms differ, it has 60% on C1 (mostly p), 12% on Hf2 (mostly d) and 6% on Hf3 (mostly d), and 1% on the half of the atoms that is furthest from the defect.", "bonds_and_near_distances_that_change_most_Å_from_-1_to_-2": ["Hf3–C1 2.422 → 2.249", "Hf2–C1 2.334 → 2.193", "Hf1–C1 2.303 → 2.206", "Hf1–O11 2.047 → 2.123", "Hf2–O9 2.028 → 2.102", "Hf3–O10 2.030 → 2.095"], "columns": "atom | place at x = 0, in Å from the defect's middle | move to x = 1, in Å | moments at x = 0 and 1, in μB | Bader charges likewise", "nearest_atoms": ["C1 | -0.28 -0.71 -0.72 | -0.15 -0.04 -0.07 | 1.19 0.54 | -1.10 -1.52", "In1 | 0.28 0.71 0.72 | -0.05 -0.07 -0.08 | 0.07 0.05 | 1.88 1.85", "O1 | 1.36 2.30 -0.10 | 0.00 -0.03 -0.01 | 0.00 0.00 | -1.34 -1.34", "O2 | 0.99 1.35 2.64 | -0.02 -0.01 -0.05 | 0.00 0.00 | -1.35 -1.35", "O3 | 2.08 -0.43 0.97 | -0.03 -0.01 -0.01 | 0.02 0.02 | -1.34 -1.34", "O4 | -1.41 1.84 1.65 | -0.01 -0.01 -0.01 | 0.00 0.00 | -1.40 -1.40", "Hf1 | 0.64 -2.38 -2.03 | -0.06 0.07 0.04 | 0.09 0.07 | 2.70 2.68", "Hf2 | -2.03 -1.92 0.23 | 0.05 0.03 0.03 | 0.16 0.06 | 2.71 2.66", "O5 | -0.97 -0.97 1.91 | -0.01 0.00 0.06 | 0.03 0.00 | -1.38 -1.38", "Hf3 | -1.60 0.32 -2.47 | 0.07 -0.02 0.02 | 0.15 0.09 | 2.72 2.68", "O6 | -1.04 1.88 -1.17 | -0.02 0.07 -0.02 | 0.03 0.00 | -1.39 -1.39", "O7 | -2.72 -1.21 -1.67 | -0.03 0.01 -0.01 | 0.05 0.07 | -1.36 -1.35", "O8 | -0.02 -0.86 -3.41 | 0.03 -0.01 -0.10 | 0.04 0.00 | -1.41 -1.41", "O9 | -3.73 -2.99 -0.08 | 0.01 -0.02 -0.02 | 0.02 0.00 | -1.35 -1.37", "O10 | -3.32 1.36 -2.73 | 0.01 0.00 0.01 | 0.01 0.00 | -1.36 -1.36", "O11 | 1.84 -3.88 -2.72 | -0.02 0.01 0.00 | 0.00 0.00 | -1.36 -1.37"]}, "curves_in_HSE06": {"columns": "x | Q in u½Å | the cell's energy in eV above its own minimum, of C_O–In_Hf(-1) | of C_O–In_Hf(-2). Brackets mark a point that the curve leaves out, as one charge's electrons are changing their state there or before it, and a dash one that wasn't obtained.", "points": ["-1.89 | -5.31 | 2.596 | (5.597)", "-1.38 | -3.88 | 1.397 | 3.849", "-0.90 | -2.54 | 0.599 | 2.477", "-0.43 | -1.22 | 0.140 | 1.435", "0.00 | 0.00 | 0.000 | 0.734", "0.25 | 0.70 | 0.046 | 0.434", "0.50 | 1.41 | 0.185 | 0.200", "0.75 | 2.11 | 0.417 | 0.051", "1.00 | 2.81 | 0.740 | 0.000", "1.42 | 3.98 | 1.474 | 0.147", "1.83 | 5.16 | (2.438) | 0.607", "2.26 | 6.36 | – | 1.405", "2.70 | 7.61 | – | 2.602"]}, "host_crystal": {"primitive_cell_Å": ["5.1136 0.0000 -0.0068", "0.0000 5.1816 0.0000", "-0.8647 0.0000 5.2237"], "supercell_matrix": [[-1, 2, -1], [1, 2, 1], [2, -1, -1]], "nearest_image_Å": 12.4, "means_over_directions_in_r²SCAN": {"optical_permittivity": 4.55, "static_permittivity": 17.6, "mean_longitudinal_optical_phonon_meV": 83}, "masses_of_one_band_and_valley_in_HSE06": {"electron": {"density_of_states": 1.6, "harmonic_mean": 1.3}, "hole": {"density_of_states": 3.1, "harmonic_mean": 2.7}}}, "notes_on_the_results": {"notes_with_values_in_HSE06_unless_they_name_another_method": ["This C_O–In_Hf(-1) lies 0.25 eV above the lowest that was found at that charge, which lies on site 2 of O's 2 kinds (3 Hf at a mean 2.08 Å in the crystal). The level between the two charges' lowest states, which needs a change of site, is at 3.17 eV from the valence band's edge.", "C_O–In_Hf(-1) is never the lowest charge (a negative U), by at least 0.14 eV: 0 and -3 are equal at 3.29 eV from the valence band's edge, though their lowest states and its own aren't all on one kind of site.", "C_O–In_Hf(-2) is never the lowest charge (a negative U), by at least 0.02 eV: 0 and -3 are equal at 3.29 eV from the valence band's edge, though their lowest states and its own aren't all on one kind of site."]}, "run_times": ["HSE06 relaxation and search for lower electronic states in our DFT code, 4 runs (144 atoms): 43 to 52 s each on one H100.", "HSE06 in our DFT code: both charges' relaxations, the points of both curves, and the searches for lower electronic states (144 atoms): 372 s on one H100.", "HSE06 relaxation of the perfect supercell, and band edges in the primitive cell, in our DFT code (144 atoms): 19 s on one H200.", "HSE06 electron–phonon couplings with the band edges in our DFT code (144 atoms): 275 s on one H100.", "DD-r²SCAN in our DFT code: both charges' relaxations, the points of both curves, and the searches for lower electronic states (144 atoms): 478 s on one H100.", "DD-r²SCAN relaxation of the perfect supercell, and band edges in the primitive cell, in our DFT code (144 atoms): 17 s on one H200.", "HISS in our DFT code: both charges' relaxations, the points of both curves, and the searches for lower electronic states (144 atoms): 481 s on one H100.", "HISS relaxation of the perfect supercell, and band edges in the primitive cell, in our DFT code (144 atoms): 49 s on one H200.", "r²SCAN in our DFT code: both charges' relaxations, the points of both curves, and the searches for lower electronic states (144 atoms): 2,829 s on 32 vCPUs (Intel Xeon Platinum 8488C).", "r²SCAN relaxation of the perfect supercell, and band edges in the primitive cell, in our DFT code (144 atoms): 20 s on 32 vCPUs (AMD EPYC)."]}